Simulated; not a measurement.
{"formula": "MgFeAs2O7", "space_group": "P2_1/c", "property": "Bader charges", "method": {"name": "r²SCAN+U (U = 2.5 eV on Fe), with Bader's analysis of the density", "program": "our DFT code", "known_error": "In our tests on over 100 crystals, our DFT code's and VASP's mean charges of an element differed by 0.01 e in the median, and by about 0.3 e at most, in perchlorates, where our DFT code's match a calculation with all the electrons."}, "notes": ["Sites are numbered by element in the order of the structure's list, and are given only where an element's atoms differ by 0.05 e or more.", "A Bader charge is not an oxidation state: in a salt it's usually smaller, and in an alloy it also counts how the atoms share the space.", "Our own script averages the atoms' charges, and gives any maximum of the density on a bond between two like atoms of a non-metal or metalloid to those atoms.", "The remaining notes are on the crystal's structure and ground state.", "In our tests on oxides, the gap in r²SCAN with a U missed measured ones by 0.5 eV on average, and was about as often too wide as too narrow.", "r²SCAN+U can choose the wrong magnetic order, or give one to a crystal that really has none."], "caution": "The crystal's structure or ground state is in some doubt; see the notes after the results.", "structure": {"cell": {"a": 7.255, "b": 8.591, "c": 9.548, "beta": 114.83}, "sites": [["Mg", "4e", 0.2325, 0.067, 0.114], ["Fe", "4e", 0.298, 0.0596, 0.6687], ["As", "4e", 0.0467, 0.7366, 0.7301], ["As", "4e", 0.4783, 0.7296, 0.0365], ["O", "4e", 0.0135, 0.59, 0.6068], ["O", "4e", 0.1381, 0.2504, 0.7096], ["O", "4e", 0.0995, 0.596, 0.1691], ["O", "4e", 0.248, 0.6678, 0.8958], ["O", "4e", 0.3605, 0.2419, 0.5484], ["O", "4e", 0.4486, 0.6003, 0.6112], ["O", "4e", 0.4758, 0.0822, 0.3389]], "relaxed_in": "r²SCAN+U (U = 2.5 eV on Fe)", "starting_structure": "a calculated one from the Materials Project"}, "values": {"mean_charges_e": {"Mg": 1.79, "Fe": 1.53, "As": 2.88, "O": -1.3}, "charges_of_unlike_sites_e": {"O1": -1.35, "O2": -1.31, "O3": -1.26, "O4": -1.25, "O5": -1.31, "O6": -1.3, "O7": -1.29}, "mean_basin_volumes_Å3": {"Mg": 4.9, "Fe": 10.9, "As": 7.4, "O": 14.9}}, "ground_state": {"method": "r²SCAN+U", "program": "our DFT code", "energy_above_hull_meV_per_atom": 7, "magnetic_order": "antiferromagnetic"}, "notes_on_the_results": {"notes": ["The remaining notes are on the crystal's structure and ground state.", "The crystal's relaxation moved far from the starting structure."]}, "run_times": {"this_property": ["Our DFT code, r²SCAN+U single point with Bader charges (44 atoms, 72 k-points, spin-polarised): 97 s on 16 vCPUs (AMD EPYC)."]}}